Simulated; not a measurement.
{"formula": "ZnRh2O4", "space_group": "Fd-3m", "property": "Seebeck coefficient against doping and temperature", "of": {"carriers": "holes"}, "method": {"name": "Boltzmann equation at a constant relaxation time, on r²SCAN's bands with spin–orbit coupling", "program": "The DFT code and BoltzTraP2 26.3.1"}, "notes": ["BoltzTraP2 interpolated the bands from 76 k-points that symmetry leaves distinct, and misses further points near the edges by about 1 meV.", "Each mass is that of one parabolic band with as many holes and the same conductivity or Seebeck coefficient. Those are of the holes alone, and count the undoped crystal's own among them.", "While one sign of carrier conducts, the coefficient depends on how the relaxation time changes with energy, and not on its length. The second set of values has scattering in proportion to the density of states, which in doped crystals missed measurements by more, nearly always falling short, and sometimes had the wrong sign.", "Doping only moves the Fermi level in the static crystal's bands, which is crude at 10²¹ per cm³. Phonon drag and polarons are left out, and whether the crystal can be so doped or so heated isn't calculated.", "The remaining notes are on the crystal's structure and ground state.", "The gap of an oxide of Zn, Cd, In or tetravalent Sn in r²SCAN is often half the real one."], "caution": "Some of these results are doubtful; see the notes after them.", "structure": {"origin_choice": 2, "cell": {"a": 8.521}, "sites": [["Zn", "8a", 0.125, 0.125, 0.125], ["Rh", "16d", 0.5, 0.5, 0.5], ["O", "32e", 0.2599, 0.2599, 0.2599]], "relaxed_in": "r²SCAN", "starting_structure": "a measured one from the Crystallography Open Database"}, "values": {"net_doping_per_cm3": [1e+18, 1e+19, 1e+20, 1e+21], "seebeck_coefficient_microvolt_per_K": {"300 K": [780, 582, 385, 199], "600 K": [868, 670, 472, 276], "900 K": [331, 695, 505, 307]}, "seebeck_coefficient_with_scattering_by_density_of_states_microvolt_per_K": {"300 K": [706, 508, 311, 126], "600 K": [810, 611, 413, 220], "900 K": [-661, 569, 470, 275]}, "conductivity_over_relaxation_time_1e18_per_ohm_m_s": {"300 K": [0.0077, 0.077, 0.77, 7.0], "600 K": [0.0048, 0.048, 0.48, 4.6], "900 K": [0.0051, 0.035, 0.34, 3.3]}, "undoped_seebeck_coefficient_microvolt_per_K": {"900 K": -710}, "undoped_seebeck_coefficient_with_scattering_by_density_of_states_microvolt_per_K": {"900 K": -790}, "undoped_conductivity_over_relaxation_time_1e18_per_ohm_m_s": {"900 K": 0.0086}, "undoped_carriers_of_each_sign_per_cm3": {"900 K": 2e+17}, "fermi_level_below_the_valence_band_top_eV": {"300 K": [-0.17, -0.11, -0.05, 0.01], "600 K": [-0.42, -0.3, -0.18, -0.05], "900 K": [-0.67, -0.5, -0.32, -0.14]}, "conductivity_mass_in_electron_masses": {"300 K": [3.6, 3.6, 3.7, 4.0], "600 K": [5.9, 5.9, 5.9, 6.2], "900 K": [8.2, 8.2, 8.2, 8.5]}, "seebeck_mass_in_electron_masses": {"300 K": [9.2, 9.2, 9.3, 9.5], "600 K": [9.1, 9.1, 9.1, 9.0], "900 K": [7.9, 7.9, 7.9, 7.7]}, "highest_power_factor_over_relaxation_time_1e10_W_per_m_K2_s": {"300 K": 28, "600 K": 35, "900 K": 31}, "doping_at_that_power_factor_per_cm3": {"300 K": 1e+21, "600 K": 1e+21, "900 K": 1e+21}, "seebeck_coefficient_at_that_power_factor_microvolt_per_K": {"300 K": 199, "600 K": 276, "900 K": 307}, "gap_of_these_bands_eV": 1.39}, "ground_state": {"method": "r²SCAN", "program": "dft", "energy_above_hull_meV_per_atom": 0, "magnetic_order": "none"}, "notes_on_the_results": {"notes": ["The undoped crystal's own electrons and holes change the coefficient by 10 μV/K or more up to 10¹⁸ per cm³ at 900 K, and the second set's often at heavier doping and lower temperature too. Those values hang on the gap, and on giving electrons and holes the same relaxation time. r²SCAN usually makes a gap too narrow. HSE06 gives these bands a gap of 2.92 eV.", "The bands have a gap of 1.39 eV, against a gap of 1.38 eV without spin–orbit coupling.", "Within 0.3 eV of their top, the valence bands have maxima at X (3 valleys, shared by 2 bands), at W (one valley, 0.11 eV lower), at Γ (one valley, 0.15 eV lower), at W (6 valleys, 0.20 eV lower) and further off at other points. Valleys with a barrier of under 15 meV between them count as one.", "The undoped values hang on the gap, and the coefficient above all on the assumption that electrons and holes have the same relaxation time. At 300 and 600 K the gap is too wide for the sums to give them.", "The highest power factor is sought among the dopings of 10¹⁷ to 10²¹ per cm³ that give the coefficient the carriers' own sign, and leave the Fermi level within 0.5 eV of the gap. At 300, 600 and 900 K it is still rising at one of those limits."], "on_the_method": {"known_error": "In our only tests with gaps over 1 eV in r²SCAN, on three oxides and TiCoSb, whose gaps reach 2.2 eV, it fell short of all 14 measured coefficients, typically by a third."}}, "run_times": {"this_property": ["r²SCAN+SOC single point with band energies, 3 runs (14 atoms, 4×4×4 k-mesh): from 9 s (bands at 16 k-points) to 13 s (bands at 47 k-points) on 16 vCPUs (AMD EPYC), summing to 31 s.", "r²SCAN+SOC single point with band energies (14 atoms, 4×4×4 k-mesh, bands at 8 k-points): 15 s on 4 vCPUs (AMD EPYC).", "BoltzTraP2, band interpolation and Boltzmann transport (14 atoms, 15 bands, 76 irreducible k-points): 10 s on 4 vCPUs (Intel Xeon).", "BoltzTraP2, band interpolation and search for valleys (14 atoms, 15 bands, 76 irreducible k-points): 8 s on 4 vCPUs (Intel Xeon).", "Together these used 10 vCPU-minutes."]}}